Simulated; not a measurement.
{"formula": "VCo3", "space_group": "Pm-3m", "property": "phonon-limited electrical resistivity", "method": {"name": "An attempt at harmonic phonons and their coupling to the electrons by linear response in r²SCAN, without spin–orbit coupling, and then at the Boltzmann equation, whose result our own script scales to the converged plasma energy", "program": "dft", "known_error": "In our tests it gave 0.35 to 1.6 times the measured resistivities of 37 compounds, and typically 0.85 times."}, "notes": ["Its metals are perfectly ordered here, and a real alloy of them may not be. The resistivity is the ordered model's. Scattering by disorder is left out, and can far outweigh the phonons', so the disordered alloy's may be many times higher.", "The remaining notes are on the crystal's structure and ground state.", "r²SCAN puts the magnetic metals Cr, Fe and Co too low in energy beside many of their compounds, so one that has been made can seem unstable, most of all where that element is among its competing phases.", "r²SCAN can give a metal moments that are too large, or that the real one lacks, and can choose the wrong order."], "caution": "Some of these results are doubtful; see the notes after them.", "values": {"resistivity_300K_microohm_cm": null}, "structure": {"cell": {"a": 3.512}, "sites": [["V", "1a", 0, 0, 0], ["Co", "3c", 0, 0.5, 0.5]], "relaxed_in": "r²SCAN", "starting_structure": "a calculated one from the Open Quantum Materials Database"}, "ground_state": {"method": "r²SCAN", "program": "dft", "energy_above_hull_meV_per_atom": 42, "magnetic_order": "ferrimagnetic"}, "notes_on_the_results": {"notes": ["No value is given. The ground state has moments, which a run in PBEsol didn't keep, and this calculation is of the crystal without them.", "The run's numbers follow all the same. They may be far off.", "The DFT code relaxed the crystal again in r²SCAN, where its volume is 3.0% smaller. Linear response gave its harmonic phonons and their coupling to the electrons, on a mesh that stands for a supercell 12 Å wide. The electrons' smearing of 0.4 eV, with which the phonons were calculated, can hide a weak charge-density wave. For the sums over the Fermi surface, the phonons and their coupling were interpolated onto a much denser mesh.", "By the Boltzmann equation, phonons give a perfect crystal 11.3 μΩ cm at 300 K.", "Carriers, in r²SCAN: a plasma energy of 4.44 eV, 0.57 states per eV per atom at the Fermi level, and a root mean square speed of 0.37 × 10⁶ m/s. The density of states is averaged over much less than 0.1 eV, and a mean over that range differs from it.", "Scattering: λ = 0.19, and λ_tr = 0.21 with each collision counted by how much it turns the current. Half of λ_tr comes from phonons under 28.1 meV. The lifetime, by Drude's formula, is 22.0 fs.", "In μΩ cm, the resistivity is 1207 λ_tr over the square of the plasma energy in eV, times 0.90 for how fully 300 K excites the phonons, and times 0.99 for the rest: the current favours the states that scatter least, and the bands change within kT of the Fermi level. With only the temperature and the phonons' excitation changed, as in Ziman's formula, it rises by 0.400% per K at 300 K, and falls to 0.91 μΩ cm at 77 K, where that formula errs high. Half of the resistivity at 77 K comes from phonons under 26.0 meV.", "The mean free path, weighted by the current, is 10.9 nm. A square wire 8 nm wide along an edge of the cubic cell would have 25.6 μΩ cm, if its walls scatter every electron diffusely. Wires in other directions may differ: in our two tests on cubic metals, they gave up to 7% more in NiAl, and about twice as much in ReO₃.", "By Drude's formula, the resistivity is scaled from the plasma energy on the Fermi surface's mesh to the converged one. The mean free path isn't scaled, and its change with the mesh isn't given. With an eighth of the points on the mesh for the Fermi surface, the resistivity comes out within 1%, and the wire's differs by under 1%. The full mesh's density of states is within 3% of the converged one. The phonons' own mesh wasn't refined.", "The remaining notes are on the crystal's structure and ground state.", "Another structure of this formula, one from the Materials Project in space group P6_3/mmc, lies 7 meV per atom below the crystal."]}, "run_times": {"this_property": ["r²SCAN single point (4 atoms, 256 k-points): 5 s on 4 vCPUs (AMD EPYC).", "r²SCAN relaxation, 2 runs (4 atoms): 9 s (864 k-points, 6 steps) and 10 s (5,324 k-points, 4 steps) on 4 vCPUs (AMD EPYC).", "r²SCAN DFPT electron–phonon coupling with its ground state, Boltzmann resistivity and Eliashberg equations (4 atoms, 864 k-points, 32-point q-mesh, 16,384-point fine k- and q-mesh): 8.6 min on 16 vCPUs (AMD EPYC).", "Together these used 2.3 vCPU-hours."]}}